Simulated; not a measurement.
{"formula": "FeI2Cl2", "space_group": "Cmmm", "property": "band gap", "method": {"name": "HSE06, without phonons or spin–orbit coupling", "program": "dft", "known_error": "In our tests HSE06 left no gap in two magnets that are measured to have one of about 1 eV or more."}, "notes": ["The calculation keeps the crystal's symmetry, so it could miss a gap that needs orbitals or charges to order, or atoms to pair.", "The remaining notes are on the crystal's structure and ground state.", "r²SCAN+U+rVV10 can choose the wrong magnetic order, or give one to a crystal that really has none."], "caution": "The crystal's structure or ground state is in some doubt; see the notes after the results.", "values": {"band_gap_eV": 0.0, "sizes_of_the_largest_moments_within_atomic_spheres_μB": {"Fe": 3.88, "Cl": 0.17}}, "structure": {"cell": {"a": 9.225, "b": 10.053, "c": 3.233}, "sites": [["Fe", "2a", 0, 0, 0], ["I", "4i", 0, 0.289, 0], ["Cl", "4h", 0.1838, 0, 0.5]], "relaxed_in": "r²SCAN+U+rVV10 (U = 2.5 eV on Fe)", "starting_structure": "a calculated one from the Alexandria database"}, "ground_state": {"method": "r²SCAN+U+rVV10", "program": "dft", "energy_above_hull_meV_per_atom": 140, "band_gap_eV": 0.0, "band_gap_with_spin_orbit_eV": 0.0, "magnetic_order": "antiferromagnetic"}, "notes_on_the_results": {"notes": ["The remaining notes are on the crystal's structure and ground state.", "The crystal's relaxation moved far from the starting structure.", "The crystal's relaxation began in space group C2/m with 5 atoms in the primitive cell, and ended within 0.03 Å of the higher symmetry of space group Cmmm.", "Relaxing the crystal in its magnetic order failed or led to another order, so its structure is not its own minimum.", "The crystal comes out as a metal with its U, which suits insulators: a U favours moments, and an order of charges or orbitals that would open a gap can be missed.", "Spin–orbit coupling takes the ground state's density of states at the Fermi level from 0.18 to 0.13 per eV per atom."]}, "run_times": {"this_property": ["HSE06 single point with band energies (10 atoms, 56 k-points, bands at 10 k-points, spin-polarised): 66 s on 16 vCPUs (Intel Xeon).", "HSE06 single point with band energies (10 atoms, 56 k-points, bands at 10 k-points, spin-polarised): 63 s on 32 vCPUs (Intel Xeon).", "PBEsol+U single point, 2 runs (10 atoms, 15 k-points, spin-polarised): 8 s each on 4 vCPUs (Intel Xeon).", "PBEsol+U search for the lowest filling of the orbitals (10 atoms, 15 k-points, spin-polarised, light settings): 9 s on 4 vCPUs (Intel Xeon).", "Together these used 53 vCPU-minutes."]}}